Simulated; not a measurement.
{"formula": "Ca4Ta2O9", "space_group": "P-3c1", "property": "relaxed structure and formation energy", "method": {"name": "r²SCAN", "program": "dft", "known_error": "On oxides and halides in our tests, it missed measured formation enthalpies by 0.07 eV per atom and volumes by 1% on average. Its competing phases and elements may have used any of our builds. Put on one zero, their energies agreed within 0.13 meV per atom in nine of ten, but about one magnetic run in fifty ended in another state."}, "notes": ["A learned potential took the relaxation's first steps, and DFT finished it. No distortion of lower symmetry was looked for, except any that an order of spins or orbitals brings, so the crystal may be unstable against one.", "The values with spin–orbit coupling rest on a further run, with no atom moved. All the others leave it out.", "The hull is built from a list of measured and predicted phases of these elements, in the same method. Most of those were relaxed by a learned potential and then loosely by DFT, which in a few left the potential's cell as it was.", "In our tests the cohesive energies of 22 transition metals missed by 0.4 eV per atom on average, and a compound carries its elements' errors in proportion.", "A label such as Ca1 counts that element's sites, in the structure's order.", "The formation energy is relative to fcc Ca, bcc Ta and O₂ molecules.", "The relaxed crystal is itself among the listed phases, one from the Materials Project.", "In a wide-gap oxide of Ti, V, Nb, Ta, Mo or W, the gap in r²SCAN is typically 0 to 15% below the measured edge of absorption, by our tests."], "structure": {"cell": {"a": 5.624, "c": 14.736}, "sites": [["Ca", "4d", "1/3", "2/3", 0.0245], ["Ca", "4d", "1/3", "2/3", 0.3051], ["Ta", "4c", 0, 0, 0.1464], ["O", "6f", 0.2617, 0, 0.25], ["O", "12g", 0.0403, 0.3233, 0.911]], "relaxed_in": "r²SCAN", "before_relaxation": {"source": "a calculated one from the Materials Project", "space_group": "P-3c1", "cell": {"a": 5.638, "c": 14.748}, "sites": [["Ca", "4d", "1/3", "2/3", 0.0244], ["Ca", "4d", "1/3", "2/3", 0.3051], ["Ta", "4c", 0, 0, 0.1463], ["O", "6f", 0.2611, 0, 0.25], ["O", "12g", 0.0407, 0.3235, 0.9112]]}}, "values": {"formation_energy_eV_per_atom": -3.326, "energy_above_hull_meV_per_atom": 16, "cohesive_energy_eV_per_atom": 6.65, "band_gap_eV": 5.09, "gap_is_direct": true, "least_direct_gap_eV": 5.09, "density_g_per_cm3": 5.48, "volume_Å3_per_atom": 13.45, "magnetic_order": "none", "formation_energy_with_spin_orbit_eV_per_atom": -3.325, "band_gap_with_spin_orbit_eV": 5.03, "least_direct_gap_with_spin_orbit_eV": 5.03, "dimensions_of_bonding": 3, "is_polar": false, "nearest_neighbours_Å": {"Ta–O": 1.91, "Ca–O": 2.26}, "neighbours": {"Ca1": "6 O (3 at 2.33 and 3 at 2.46 Å) [CaO₆ octahedron, angles 79 to 105°]", "Ca2": "6 O (3 at 2.26 and 3 at 2.39 Å) [CaO₆ octahedron, angles 74 to 108°]", "Ta": "6 O (3 at 1.91 and 3 at 2.12 Å) [TaO₆ octahedron, uneven bonds, angles 74 to 102°]", "O1": "2 Ta at 2.12 Å and 2 Ca at 2.26 Å", "O2": "1 Ta at 1.91 Å and 3 Ca (1 at 2.33, 1 at 2.39 and 1 at 2.46 Å)"}, "shortest_distances_of_other_pairs_Å": {"Ta–Ta": 3.05, "Ca–Ca": 3.23, "Ca–Ta": 3.32}, "lowest_mixture_of_other_formulas": [{"formula": "Ca5Ta4O15", "space_group": "P-3c1", "share_of_atoms": 0.8, "formation_energy_eV_per_atom": -3.33, "structure_is_by_analogy": true}, {"formula": "CaO", "space_group": "Fm-3m", "share_of_atoms": 0.2, "formation_energy_eV_per_atom": -3.219, "structure_is_from": "the Materials Project"}], "energy_above_that_mixture_meV_per_atom": -19}, "notes_on_the_results": {"notes": ["Through its 6 O, Ca1 shares a face with 1 Ca, edges with 3 Ca, and corners with 3 Ca (Ca–O–Ca 121°) and 6 Ta. Through its 6 O, Ca2 shares a face with 1 Ca, edges with 3 Ta, and corners with 6 Ca (Ca–O–Ca 107 to 121°) and 3 Ta. Through its 6 O, Ta shares a face with 1 Ta, edges with 3 Ca, and corners with 9 Ca.", "The crystal lies 16 meV per atom above another structure of this formula, one from the Materials Project in space group P2_1/c. That structure has a formation energy of −3.342 eV per atom and 12.7 Å³ per atom, and is listed with 60 atoms in its primitive cell. On its own mesh of k-points, that structure's gap is 4.5 eV in r²SCAN.", "No moments survive from a start with parallel spins.", "The band gap is direct, at Γ."]}, "run_times": {"relaxation_and_ground_state": ["The learned potential PET-MAD, first guess at the structure, which DFT may not use (30 atoms): 11 s on 4 vCPUs (AMD EPYC).", "r²SCAN single point, 2 runs (30 atoms, 36 k-points): 15 s and 30 s (spin-polarised) on 4 vCPUs.", "r²SCAN single point (30 atoms, 144 k-points): 11 s on 16 vCPUs (Intel Xeon).", "r²SCAN relaxation (30 atoms, 36 k-points, 5 steps): 41 s on 4 vCPUs (Intel Xeon Platinum 8259CL).", "r²SCAN single point with band energies, 3 runs (30 atoms, 36 k-points): from 9 s (bands at 12 k-points) to 14 s (bands at 33 k-points) on 16 vCPUs (AMD EPYC), summing to 36 s.", "r²SCAN+SOC single point with band energies (30 atoms, 36 k-points, bands at 9 k-points): 17 s on 16 vCPUs (AMD EPYC).", "Together these used 24 vCPU-minutes."]}}